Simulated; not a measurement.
{"formula": "CaCl3F12", "space_group": "R3c", "property": "Bader charges", "method": {"name": "r²SCAN, with Bader's analysis of the density", "program": "our DFT code", "known_error": "In our tests on over 100 crystals, our DFT code's and VASP's mean charges of an element differed by 0.01 e in the median, and by about 0.3 e at most, in perchlorates, where our DFT code's match a calculation with all the electrons."}, "notes": ["Sites are numbered by element in the order of the structure's list, and are given only where an element's atoms differ by 0.05 e or more.", "A Bader charge is not an oxidation state: in a salt it's usually smaller, and in an alloy it also counts how the atoms share the space.", "Our own script averages the atoms' charges, and gives any maximum of the density on a bond between two like atoms of a non-metal or metalloid to those atoms.", "Electrons between the atoms, as in an electride, count as an atom's unless the density has a maximum there.", "The remaining notes are on the crystal's structure and ground state.", "Without a U, r²SCAN can turn an insulating oxide or halide with moments into a metal.", "r²SCAN can give a metal moments that are too large, or that the real one lacks, and can choose the wrong order."], "caution": "The crystal's structure or ground state is in some doubt; see the notes after the results.", "structure": {"cell": {"a": 10.776, "c": 16.385}, "sites": [["Ca", "6a", 0, 0, 0], ["Cl", "18b", 0.0056, 0.328, 0.2513], ["F", "18b", 0.0402, 0.5152, 0.9147], ["F", "18b", 0.0538, 0.1934, 0.577], ["F", "18b", 0.1812, 0.4002, 0.9243], ["F", "18b", 0.1819, 0.4786, 0.5893]], "relaxed_in": "r²SCAN", "starting_structure": "a calculated one from the Alexandria database"}, "values": {"mean_charges_e": {"Ca": 1.71, "Cl": 1.42, "F": -0.5}, "charges_of_unlike_sites_e": {"F1": -0.42, "F2": -0.58, "F3": -0.41, "F4": -0.58}, "mean_basin_volumes_Å3": {"Ca": 12.0, "Cl": 15.0, "F": 16.1}}, "ground_state": {"method": "r²SCAN", "program": "our DFT code", "energy_above_hull_meV_per_atom": 79, "magnetic_order": "ferromagnetic", "kind_of_order_is_decided_in_this_method": false}, "notes_on_the_results": {"notes": ["The basins leave out 9% of the cell, where the density is under 0.001 electrons per bohr³.", "The remaining notes are on the crystal's structure and ground state.", "The magnetic order is undecided, since the lowest states are too close to rank with confidence.", "The ground state's Fermi level lies less than 0.1 eV below a gap of about 4.3 eV, with 2 holes between them for every 32 atoms."]}, "run_times": {"this_property": ["Our DFT code, r²SCAN single point with Bader charges (32 atoms, 175 k-points, spin-polarised): 54 s on 16 vCPUs (AMD EPYC)."]}}